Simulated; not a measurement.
{"formula": "ScIr3B2", "space_group": "P6/mmm", "property": "a calculation that gave no result", "of": {"calculation": "magnetocrystalline anisotropy", "settings": {"functional": "r2SCAN", "self-consistent": false}}, "method": {"name": "magnetocrystalline anisotropy, for the crystal as relaxed in r²SCAN", "program": "dft"}, "notes": ["The remaining notes are on the crystal's structure and ground state.", "r²SCAN can give a metal moments that are too large, or that the real one lacks, and can choose the wrong order."], "caution": "The crystal's structure or ground state is in some doubt; see the notes after the results.", "structure": {"cell": {"a": 5.539, "c": 2.903}, "sites": [["Sc", "1a", 0, 0, 0], ["Ir", "3g", 0.5, 0, 0.5], ["B", "2c", "1/3", "2/3", 0]], "relaxed_in": "r²SCAN", "starting_structure": "a calculated one from the Materials Project"}, "ground_state": {"method": "r²SCAN", "program": "dft", "energy_above_hull_meV_per_atom": 57, "magnetic_order": "antiferromagnetic", "kind_of_order_is_decided_in_this_method": false}, "notes_on_the_results": {"notes": ["The anisotropy is not settled, since the spins' response to spin–orbit coupling could not be solved.", "The remaining notes are on the crystal's structure and ground state.", "The magnetic order is undecided, since the lowest states are too close to rank with confidence."]}, "run_times": {"this_calculation": ["r²SCAN single point with force-theorem magnetic anisotropy, stopped by an error (12 atoms, 256 k-points, spin-polarised): 56 s on 16 vCPUs (AMD EPYC)."]}}